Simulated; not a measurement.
{"formula": "LaCuGaGe2", "space_group": "I-4m2", "property": "plasma frequency and Fermi velocity", "method": {"name": "r²SCAN", "program": "The DFT code and BoltzTraP2 26.3.1", "known_error": "In our tests on 28 metals, its plasma frequencies missed the measured ones by 13% in the median and were mostly too high, most of all in the magnets Fe and FeSn, at 1.7 and 2.6 times the measured."}, "notes": ["BoltzTraP2 interpolated the bands from 1237 irreducible k-points. The sums over the Fermi surface are at 300 K, without spin–orbit coupling. The plasma frequency is Drude's, unscreened. All electrons are taken to have one mean free path λ, which isn't calculated. Correlations that make electrons heavier are left out."], "values": {"plasma_frequency_eV": 5.05, "rms_fermi_velocity_1e5_m_per_s": 6.61, "resistivity_times_mean_free_path_1e-16_ohm_m2": 14.1, "lowest_plasma_frequency_eV": 4.14, "highest_plasma_frequency_eV": 6.5, "resistivity_times_mean_free_path_along_best_axis_1e-16_ohm_m2": 9.61, "resistivity_times_mean_free_path_along_worst_axis_1e-16_ohm_m2": 18.3}, "structure": {"cell": {"a": 4.15, "c": 11.314}, "sites": [["La", "2a", 0, 0, 0], ["Cu", "2c", 0, 0.5, 0.25], ["Ga", "2d", 0, 0.5, 0.75], ["Ge", "4e", 0, 0, 0.3808]], "relaxed_in": "r²SCAN", "starting_structure": "a calculated one from the Alexandria database"}, "ground_state": {"method": "r²SCAN", "program": "dft", "energy_above_hull_meV_per_atom": 99, "magnetic_order": "none"}, "notes_on_the_results": {"notes": ["The plasma frequency is 4.14 eV in the ab plane and 6.50 along c, with a root mean square of 5.05. On their own k-mesh, these sums have 0.44 states per eV and atom at the Fermi level.", "The resistivity times λ is 18.3 × 10⁻¹⁶ Ω m² in the ab plane and 9.61 along c, with a harmonic mean of 14.1."]}, "run_times": {"this_property": ["r²SCAN single point with band energies, 5 runs (5 atoms, 512 k-points): from 9 s (bands at 87 k-points) to 73 s (bands at 320 k-points) on 4 vCPUs, summing to 3.1 min.", "r²SCAN single point with band energies, 2 runs (5 atoms, 512 k-points): 13 s (bands at 1,237 k-points) and 15 s (bands at 525 k-points) on 16 vCPUs.", "BoltzTraP2, band interpolation and Boltzmann transport, 4 runs (5 atoms, 3 bands): from 8 s (525 irreducible k-points) to 17 s (1,237 irreducible k-points) on 4 vCPUs (Intel Xeon), summing to 44 s.", "Together these used 23 vCPU-minutes."]}}